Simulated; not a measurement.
{"formula": "AgMg2InTe4", "space_group": "I-42m", "property": "point defect", "of": {"defect": "Sn on In's site"}, "method": {"name": "r²SCAN+rVV10 supercell at one k-point, searched from several starting structures in PBEsol, corrected for its size, and set against HSE06's band edges", "program": "VASP 6.6.1, with our DFT code for the band edges and the permittivity, and pydefect 0.10.1 for the correction", "known_error": "Twenty donors' levels were 0.15 eV from measured ones on average, but the seven deeper than 0.1 eV were 0.4 off and the worst 1.4; formation energies were 0.5 eV off for Schottky and Frenkel pairs, nearly all in halides, and a like calculation of neutral oxygen vacancies was 0.8 eV off."}, "notes": ["Charges from +1 to −1 were calculated, in a supercell of 48 atoms whose images lie 12.1 Å apart. There, at one mean-value k-point, away from Γ, VASP relaxed nine defect structures with PBEsol, and then, with r²SCAN+rVV10, the best at each charge that the defect held. A relaxation stops, often at its first step in the second functional, once it is predicted to gain under 4 meV more in the first or 8 meV in the second, and that gain is counted. One that runs out of steps may have up to 50 meV left. The size correction (after Kumagai and Oba) uses a static permittivity of 8.8 to 9.1 by axis.", "Only the nearest neighbours are listed, so longer bonds may be left out.", "The remaining notes are on the crystal's structure and ground state.", "r²SCAN+rVV10 puts Cu's and Ag's filled d levels too high, so such a compound's gap is typically 0.6 to 1.1 eV too narrow, and can close.", "With spin–orbit coupling a gap in r²SCAN+rVV10 is usually too narrow, so it needn't be nearer the real one than the gap without."], "values": {"host_band_gap_eV": 2.06, "stable_charges": [1, 0, -1], "transition_levels": [{"charges": "+1/0", "above_valence_band_eV": 1.2, "below_conduction_band_eV": 0.86}, {"charges": "0/-1", "above_valence_band_eV": 1.66, "below_conduction_band_eV": 0.4}], "formation_energy_with_fermi_level_at_valence_band_top_eV": {"+1": -0.36, "0": 0.83, "-1": 2.49}, "formation_energy_with_fermi_level_in_mid_gap_eV": 0.66, "growth_for_these_energies": {"favours_the_defect": "most", "chemical_potentials_from_elements_at_0_K_eV": {"Sn": -0.58, "In": -1.05}, "in_equilibrium_with": ["the phases into which the crystal would decompose, in its place", "solid AgInTe₂ from the Materials Project", "solid AgSnTe₂ (structure by analogy)"]}, "unpaired_electrons": {"+1": 0, "0": 1, "-1": 0}, "capture_of_a_carrier": {"charge_before": 0, "captures": "hole", "zero_phonon_line_eV": 1.2, "relaxation_energy_eV": 0.26, "mean_phonon_energy_meV": 19, "huang_rhys_factor": 13.3, "classical_barrier_to_nonradiative_capture_eV": 0.87, "emission_peak_if_radiative_eV": 0.94, "emission_width_at_300_K_eV": 0.28}}, "structure": {"cell": {"a": 6.484, "c": 12.718}, "sites": [["Ag", "2a", 0, 0, 0], ["Mg", "4d", 0, 0.5, 0.25], ["In", "2b", 0, 0, 0.5], ["Te", "8i", 0.2496, 0.2496, 0.1259]], "relaxed_in": "r²SCAN+rVV10", "starting_structure": "a calculated one from the Alexandria database"}, "ground_state": {"method": "r²SCAN+rVV10", "program": "our DFT code", "energy_above_hull_meV_per_atom": 9, "magnetic_order": "none"}, "notes_on_the_results": {"notes": ["Aligned by the mean electrostatic potential, HSE06's valence-band top lies 0.29 eV below r²SCAN+rVV10's, and its conduction-band bottom 0.13 eV above r²SCAN+rVV10's, whose gap is 1.64 eV with the supercell's settings. These values leave out spin–orbit coupling, which narrows the ground state's gap by 0.22 eV. Unless it is said below, a deep level stays put while those edges move, so its depth changes by that edge's shift.", "At a charge of +1, it has 4 Te at 2.79 Å, where In had 4 Te at 2.80 Å. At a charge of 0, with one unpaired electron and 85% of the atoms' spin on one Sn and four Te, it has 4 Te at 2.90 Å, where In had 4 Te at 2.80 Å. At a charge of −1, it has 4 Te at 3.05 Å, where In had 4 Te at 2.80 Å.", "These energies put the crystal 9 meV per atom above its competing phases of other formulas, which is within the functional's error, so it is taken as level with them, which narrows the chemical potentials' range or fixes them.", "At a charge of 0 the defect can capture a hole from the valence-band top, which frees 1.20 eV. The atoms then move, by 3.1 amu^½ Å in mass-weighted distance, and give 0.26 eV to phonons, so the emission peaks at 0.94 eV. Of that relaxation, 0.05 eV is the correction for the cell's size, mostly for the ions' polarisation beyond it. The motion and its forces are only those within the cell. By the forces that set off that motion, the phonons' mean energy is 19 meV, and so the Huang–Rhys factor is 13. That makes the band 0.17 eV wide at half its height in the cold, and 0.28 eV at 300 K. The two states' parabolas cross 0.87 eV up, which is the classical barrier to capture without light. Any error in HSE06's gap passes into these energies. Stiff modes rule the phonons' mean energy, so the Huang–Rhys factor is a lower bound. In our tests in GaN, this method's emission peaks were 0.15 to 0.9 eV too low.", "With the Fermi level less than 0.36 eV above the valence-band top its energy is below zero, so it would form until it had pushed the Fermi level back."]}, "run_times": {"this_property": ["Our DFT code, r²SCAN single point, 2 runs (8 atoms): 8 s (32 k-points) and 9 s (147 k-points) on 4 vCPUs.", "Our DFT code, r²SCAN single point with band energies, 3 runs (8 atoms): from 5 s (32 k-points, bands at 3 k-points) to 9 s (32 k-points, bands at 39 k-points) on 4 vCPUs, summing to 22 s.", "Our DFT code, HSE06 single point with band energies (8 atoms, 32 k-points, bands at 1 k-point): 38 s on 16 vCPUs (AMD EPYC).", "Our DFT code, r²SCAN DFPT Γ-point phonons, permittivity and Born charges with their ground state (8 atoms, 75 k-points, 7×7×7 k-mesh for the density and further k-points of its own for the field's response): 67 s on 16 vCPUs (AMD EPYC).", "pydefect, finite-size charge corrections, 10 runs: 2 to 3 s each on 4 vCPUs, summing to 23 s.", "Its runs, timed or not, include those on the perfect crystal, and any on an element, but not those behind its hull of competing phases."]}}